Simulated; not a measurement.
{"material": "amorphous Al₅₄Y₂₄Si₂₂ oxide", "family": "amorphous high-κ oxides", "design": {"base": "Al", "second": "Si", "second_percent": 22, "third": "Y", "third_percent": 24, "fourth": null, "fourth_percent": 0, "nitrogen": 0}, "nominal_atomic_percent": {"Al": 20.69, "O": 61.69, "Si": 8.43, "Y": 9.2}, "method": "The learned potential PET-MAD-S 1.6 cooled 6 melts of about 100 atoms (starting temperature 4000 to 4400 K) at 88 to 96 K/ps, with its pressure corrected to DFT's, to 45% of their starting temperature, and then to 300 K in a few ps. r²SCAN+rVV10 then relaxed each glass's atoms and volume at 0 K. Springs kept the hot anions from pairing. So fast a quench leaves more disorder than a real glass has, and the composition may really crystallise or unmix. VASP then calculated the cells in r²SCAN+rVV10 at one k-point, without spin. A learned potential proposes how the ions follow a strain or a field, and directions in which it slides are pinned. That can leave one cell's modulus a fifth too high. The moduli are Voigt's averages, an upper bound. Neighbours are counted within 1.32 times the cation's usual distance to its three nearest anions, and their means are over the cations. The mean bond length averages each kind of bond's median. The formation energy is from the elements' crystals and molecules, with no correction. The electrons' responses are plain r²SCAN's. The spectrum is of independent electrons on a finer mesh, with the empty bands raised by HSE06's shift. Tauc's line is fitted where α is 30,000 to 200,000 per cm, and no gap is given where it ends well below the cells' lowest transitions. The index is at 633 nm, from ε∞ in a finite field, with that spectrum's dispersion.", "check_against_measurements": {"summary": "Against measurements on dense films and bulk glasses of oxides and oxynitrides, this method's mean error, and its root-mean-square error in a change, were: density 1% low and 5% (45 cases); Young's modulus 18% low and 21% (29 cases); index 1% high and 3% (34 cases); dielectric constant κ 3% low and 37% (76 cases); Tauc gap 13% low and 23% (31 cases, and 1 with no value). Over amorphous materials of all sorts, they were 1% high and 2% for 50 bond lengths, and 1% high and 13% for 53 coordination numbers. No formation energy or thermal conductivity was compared.", "properties": {"density": {"bar": "met", "least_change_taken_as_resolved": "12%"}, "Young's modulus": {"bar": "missed, with an error in a change of 21% (23% among films), against a bar of 11% and 64% for predicting no change", "least_change_taken_as_resolved": "26%"}, "refractive index": {"bar": "missed, with an error in a change of 4.1% among films, against a bar of 3.5% and 19% for predicting no change", "least_change_taken_as_resolved": "7%"}, "dielectric constant κ": {"bar": "missed, with an error in a change of 37% (45% among films), against a bar of 15% and 90% for predicting no change", "least_change_taken_as_resolved": "57%"}, "Tauc gap": {"bar": "missed, with an error in a change of 23%, against a bar of 9% and 39% for predicting no change", "least_change_taken_as_resolved": "26%"}, "mean bond length": {"bar": "missed, with an error in a change of 2.7% among films, against a bar of 2% and 22% for predicting no change", "least_change_taken_as_resolved": "4%"}, "mean coordination number": {"bar": "missed, with an error in a change of 13% (15% among films), against a bar of 10% and 69% for predicting no change", "least_change_taken_as_resolved": "17%"}}}, "density_g_per_cm3": {"mean": 3.464, "standard_error": 0.051, "cells": 6}, "youngs_modulus_gpa": {"mean": 114.456, "standard_error": 3.928, "cells": 6}, "refractive_index": {"mean": 1.695, "standard_error": 0.011, "cells": 4}, "static_dielectric_constant": {"mean": 9.263, "standard_error": 0.434, "cells": 4}, "tauc_gap_ev": {"mean": 6.078, "standard_error": 0.084, "cells": 4}, "mean_coordination": {"mean": 4.9, "standard_error": 0.029, "cells": 6}, "mean_bond_length_angstrom": {"mean": 1.935, "standard_error": 0.007, "cells": 6}, "formation_energy_ev_per_atom": {"mean": -3.314, "standard_error": 0.008, "cells": 6}, "neighbours": {"Al": {"O": {"number": 4.488, "median_distance_angstrom": 1.795}}, "O": {"Al": {"number": 1.508, "median_distance_angstrom": 1.795}, "Si": {"number": 0.562, "median_distance_angstrom": 1.632}, "Y": {"number": 0.973, "median_distance_angstrom": 2.325}}, "Si": {"O": {"number": 4.098, "median_distance_angstrom": 1.632}}, "Y": {"O": {"number": 6.582, "median_distance_angstrom": 2.325}}}, "spectrum": {"note": "Near and below the gap it includes the defect states that so fast a quench leaves.", "photon_energy_ev": [5.1, 5.6, 6.1, 6.6, 7.1, 7.6, 8.1, 8.6, 9.1], "epsilon_2": [0.0, 0.003, 0.041, 0.124, 0.358, 0.672, 1.243, 1.822, 2.268]}, "notes_on_the_results": {"remarks": ["HSE06's highest filled and lowest empty levels at Γ, which may be a defect's, lie 5.33, 5.51, 5.41, 5.30 eV apart in the cells. It puts the six levels on each side of the gap 1.18 eV further apart, on average, than r²SCAN does.", "Tauc's line is fitted to the cells' mean r²SCAN spectrum of independent electrons, raised by that much, where α is 30,000 to 200,000 cm⁻¹. α first reaches 10,000 cm⁻¹ at 6.30 eV and 100,000 cm⁻¹ at 7.45 eV.", "The cells' own indices are 1.692, 1.687, 1.727, 1.675, and those cells' mean density is 3.447 g/cm³."]}, "run_times": ["melt and quench on the learned potential PET-MAD-S 1.6 (with VASP's single points, to correct its pressure), 6 runs (99 to 102 atoms): 6,634 to 8,161 s each on 4 vCPUs (AMD EPYC).", "r²SCAN+rVV10 relaxation in VASP, 6 runs (99 to 102 atoms): 194 to 888 s each on 16 vCPUs (AMD EPYC, Intel Xeon).", "r²SCAN response to a field in VASP, 4 runs (99 to 102 atoms): 1,050 to 1,844 s each on 16 vCPUs (AMD EPYC).", "r²SCAN+rVV10 force constants in VASP, 4 runs (99 to 102 atoms): 456 to 683 s each on 16 vCPUs (AMD EPYC, Intel Xeon).", "r²SCAN+rVV10 elastic constants in VASP, 6 runs (99 to 102 atoms): 777 to 1,169 s each on 16 vCPUs (AMD EPYC).", "HSE06 levels in VASP, 4 runs (99 to 102 atoms): 123 to 199 s each on 16 vCPUs (AMD EPYC, Intel Xeon).", "r²SCAN optical spectrum in VASP, 4 runs (99 to 102 atoms): 312 to 690 s each on 16 vCPUs (AMD EPYC).", "r²SCAN response to a field in VASP (again, by damped steps, as the Born charges had missed their sum rule) (102 atoms): 2,470 s on 16 vCPUs (AMD EPYC)."]}